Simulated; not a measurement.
{"formula": "K2Mo4O13", "space_group": "P-1", "property": "refractive index and optical absorption", "method": {"name": "r²SCAN by independent particles, moved to HSE06's gap, without excitons, local fields, phonons or spin–orbit coupling", "program": "dft", "known_error": "In our tests on 54 crystals with direct gaps over 1.2 eV, it missed the refractive index measured below the gap by 3% on average, while Abbe numbers were about a quarter too high, and absorption near the edge was often only half the measured."}, "notes": ["The onsets share the error of HSE06's gap. In our tests on 35 oxides of early transition metals to which it gave over 4 eV, HSE06's gap was always wider than the measured one, mostly an edge of absorption, by 1.0 eV on average.", "Coordinates of k are in the reciprocal axes of the conventional cell.", "The remaining notes are on the crystal's structure and ground state.", "A real form can lie above another if it is made at high pressure or temperature. DFT can also misrank two forms, as r²SCAN puts rutile above anatase, and hcp Co above bcc.", "In a wide-gap oxide of Ti, V, Nb, Ta, Mo or W, the gap in r²SCAN is typically 0 to 15% below the measured edge of absorption, by our tests."], "structure": {"cell": {"a": 8.047, "b": 8.357, "c": 10.098, "alpha": 107.21, "beta": 103.46, "gamma": 109.44}, "sites": [["K", "2i", 0.1902, 0.2394, 0.3116], ["K", "2i", 0.2438, 0.7845, 0.4326], ["Mo", "2i", 0.2761, 0.6058, 0.727], ["Mo", "2i", 0.2733, 0.2008, 0.707], ["Mo", "2i", 0.3125, 0.5048, 0.0501], ["Mo", "2i", 0.3281, 0.9084, 0.0614], ["O", "2i", 0.0875, 0.6445, 0.6546], ["O", "2i", 0.0965, 0.9833, 0.6436], ["O", "2i", 0.1405, 0.3463, 0.6622], ["O", "2i", 0.1536, 0.941, 0.9589], ["O", "2i", 0.1803, 0.2837, 0.9075], ["O", "2i", 0.2122, 0.6355, 0.9439], ["O", "2i", 0.2153, 0.511, 0.1836], ["O", "2i", 0.2957, 0.9435, 0.2279], ["O", "2i", 0.3677, 0.1869, 0.5692], ["O", "2i", 0.3972, 0.6178, 0.6083], ["O", "2i", 0.4507, 0.8631, 0.8811], ["O", "2i", 0.4641, 0.515, 0.8643], ["O", "2i", 0.4754, 0.2143, 0.8546]], "relaxed_in": "r²SCAN", "starting_structure": "a measured one from the Crystallography Open Database"}, "values": {"refractive_index_at_long_wavelengths": 2.03, "electronic_permittivity": 4.12, "refractive_index_at_589_nm": 2.09, "refractive_index_at_589_nm_by_polarisation": {"at 11° from b": 2.06, "at 34° from a": 2.1, "at 52° from c": 2.11}, "birefringence_at_long_wavelengths": 0.042, "birefringence_at_589_nm": 0.046, "abbe_number": 24, "onset_of_direct_absorption_at_1_per_μm_eV": 4.62, "onset_above_band_gap_eV": 0.05, "onset_of_direct_absorption_at_10_per_μm_eV": 4.91, "direct_absorption_at_589_nm_per_μm": 0, "efficiency_of_an_ideal_solar_cell_0.5_μm_thick_by_direct_absorption_percent": 0.0}, "ground_state": {"method": "r²SCAN", "program": "dft", "energy_above_hull_meV_per_atom": 15, "magnetic_order": "none"}, "notes_on_the_results": {"notes": ["Every transition is moved up by 1.10 eV, which makes the least direct gap 4.62 eV, as in HSE06. The band gap in HSE06 is 4.58 eV, and without phonons nothing is absorbed between the two.", "The transition across r²SCAN's least direct gap, at a point near k = (0.1, −0.21, 0.38), is weak: its Kane energy 2|p|²/m is 0.07 eV, as a mean over polarisations. That is summed over the 2 transitions within about 0.03 eV of the lowest. The first transition at that point whose mean Kane energy is 1 eV or more lies 0.91 eV higher.", "The polarisations' onsets lie close together: their spread, from where one reaches 1 per μm to where all do, is 0.06 eV.", "Up to 12 eV, the mean ε₂, smoothed by 0.1 eV, has peaks of 7.2 at 6.5 eV and 5.0 at 9.6 eV.", "The remaining notes are on the crystal's structure and ground state.", "The crystal lies 15 meV per atom above another structure of this formula, one from the Materials Project in space group Pbca."]}, "run_times": {"this_property": ["HSE06 single point with band energies (38 atoms, 12 k-points, bands at 6 k-points): 36 s on 32 vCPUs (AMD EPYC).", "r²SCAN single point with independent-particle optics (38 atoms, 36 k-points, 311 bands, k·p interpolation between the k-points): 53 s on 16 vCPUs (AMD EPYC).", "r²SCAN single point with independent-particle optics (38 atoms, 36 k-points, 1 k-point for the optics, 107 empty bands): 33 s on 16 vCPUs (AMD EPYC).", "Together these used 42 vCPU-minutes."]}}